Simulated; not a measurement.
{"material": "amorphous Hf₈₅Si₁₅ oxynitride with 22% N", "nominal_atomic_percent": {"Hf": 30.34, "N": 14.15, "O": 50.16, "Si": 5.35}, "how_its_cells_were_made": "The learned potential PET-MAD-S 1.6 cooled 6 melts of about 99 atoms (starting temperature 4300 to 4500 K) at 95 to 290 K/ps, with its pressure corrected to DFT's, to 45% of their starting temperature, and then to 300 K in a few ps. VASP, in r²SCAN+rVV10 without spin, then relaxed each glass's atoms and volume at 0 K. Springs kept the hot anions from pairing. So fast a quench leaves more disorder than a real glass has, and the composition may really crystallise or unmix.", "cell": "Number 3 of 6. One cell's values scatter about the glass's.", "atoms_in_the_cell": {"Hf": 30, "N": 14, "O": 49, "Si": 5}, "structure": {"method": "A learned potential's quench, last relaxed in r²SCAN+rVV10 by our DFT code.", "cubic_cell_side_angstrom": 10.635, "positions_angstrom": {"Hf": [[1.82, 4.16, 10.45], [10.45, 0.11, 9.37], [6.68, 0.36, 9.73], [8.05, 2.57, 7.96], [6.02, 5.04, 3.77], [7.13, 2.17, 2.68], [4.0, 2.61, 8.58], [4.71, 5.15, 0.65], [9.49, 3.55, 5.25], [0.54, 8.26, 7.48], [1.74, 9.77, 1.84], [3.85, 2.4, 1.91], [6.0, 4.88, 6.9], [4.28, 2.08, 5.02], [9.16, 9.98, 3.1], [2.28, 4.96, 6.74], [9.15, 5.42, 2.4], [5.44, 10.34, 2.01], [3.21, 10.39, 10.03], [1.1, 2.3, 7.46], [9.84, 5.42, 8.05], [0.78, 0.01, 5.34], [8.64, 8.54, 0.29], [4.11, 10.12, 7.08], [7.5, 0.2, 5.8], [0.73, 7.06, 0.44], [3.34, 7.13, 8.79], [1.68, 4.32, 3.26], [0.82, 7.12, 4.08], [8.32, 7.02, 5.1]], "N": [[0.19, 4.2, 6.82], [8.65, 3.63, 1.25], [5.18, 1.5, 3.2], [1.96, 5.58, 4.78], [4.7, 0.59, 8.64], [3.39, 0.38, 1.48], [7.18, 2.32, 9.77], [2.11, 3.71, 8.58], [1.56, 6.58, 7.86], [4.02, 3.34, 10.48], [5.29, 3.83, 5.18], [5.18, 8.21, 7.58], [0.66, 6.01, 2.24], [6.31, 6.36, 5.44]], "O": [[10.48, 8.84, 1.47], [7.84, 3.83, 3.78], [8.22, 2.08, 5.88], [2.27, 1.17, 8.76], [0.65, 10.48, 3.36], [8.2, 4.49, 6.7], [7.42, 0.39, 3.72], [4.46, 6.22, 2.94], [5.42, 0.5, 5.86], [2.76, 6.01, 10.47], [7.72, 9.2, 1.87], [10.39, 3.49, 3.2], [0.27, 5.44, 9.89], [5.54, 3.83, 2.14], [8.75, 10.51, 10.27], [2.76, 2.6, 3.64], [7.58, 0.49, 7.83], [5.1, 8.67, 2.9], [3.02, 2.94, 6.49], [9.3, 1.3, 2.25], [9.55, 8.06, 3.89], [0.29, 1.97, 5.54], [0.7, 2.81, 0.93], [10.38, 8.49, 9.43], [2.48, 8.15, 3.16], [9.17, 6.66, 0.75], [2.34, 8.48, 0.29], [1.09, 8.56, 5.56], [7.6, 6.37, 3.2], [6.71, 1.0, 1.11], [6.99, 6.28, 8.16], [5.09, 6.92, 9.94], [2.94, 4.35, 1.76], [4.24, 8.04, 5.16], [1.16, 0.13, 0.13], [2.74, 0.37, 5.84], [7.19, 8.57, 9.51], [2.71, 9.07, 8.35], [8.65, 4.24, 9.18], [5.84, 3.09, 7.74], [9.54, 7.15, 6.88], [9.75, 5.62, 4.52], [6.59, 4.91, 0.06], [9.36, 10.24, 5.17], [10.01, 1.93, 8.54], [7.02, 8.75, 5.62], [5.16, 9.82, 0.05], [4.12, 5.56, 7.59], [0.36, 10.36, 7.42]], "Si": [[7.71, 3.77, 10.45], [9.97, 2.68, 1.77], [6.2, 7.49, 8.84], [4.03, 7.69, 3.52], [5.67, 7.82, 5.97]]}}, "density": {"method": "The volume that VASP's r²SCAN+rVV10 gave after the learned potential's quench.", "known_error": "It was 4% from the measured density (root mean square) in 45 oxide glasses and dense films.", "g_per_cm3": 8.94}, "thermal_conductivity": {"method": "Calculated by the harmonic theory of Allen and Feldman, in r²SCAN+rVV10 without spin, by our plane-wave PAW DFT code. That relaxed the cell's atoms again at its volume, to 0.003 eV/Å, and found its force constants by perturbation theory, at 500 eV and Γ. They were interpolated to 4×4×4 wavevectors, with the long-ranged forces of the Born charges. A mode's diffusivity sums its couplings to the others by the heat flux, and we gave that sum's delta function a Gaussian's standard deviation of 1.2 meV, which is four spacings of the lower half of the modes. The modes have Bose–Einstein statistics, and the structure is frozen at every temperature. Anharmonicity, the long free paths of sound waves, any electrons' heat and a film's interfaces are left out.", "known_error": "It usually reads low, and it failed its check on films. For about 55 bulk oxide glasses at room temperature, it gave a median 0.8 of the measured value, and 0.65 to 1.1 for eight in ten. About a quarter of those were measured as diffusivities, which we multiplied by our own heat capacities. For 19 oxide and nitride films the median was 0.8 too, but that range was 0.5 to 1.6, and it predicted the changes between one laboratory's films no better than assuming none. In–Zn and In–Ga–Zn oxides read 0.45 to 0.75, and no oxide of Hf or Zr could be checked. Other temperatures are nearly unchecked, and the cold values can be much lower still, as Si₃N₄'s was at 100 K.", "at_300_k_w_per_m_k": 0.779, "along_x_y_and_z_at_300_k_w_per_m_k": [0.749, 0.777, 0.811], "by_temperature_w_per_m_k": {"100 K": 0.377, "150 K": 0.522, "200 K": 0.635, "250 K": 0.718, "300 K": 0.779, "400 K": 0.857, "500 K": 0.9, "600 K": 0.927}}, "dielectric_response": {"method": "Perturbation theory in r²SCAN+rVV10 by our DFT code, on a shifted 2×2×2 mesh, with the ions' part from the harmonic modes at Γ. One soft mode can dominate that part in a cell.", "known_error": "These weren't themselves checked against measurements. In 356 oxide cells both constants were a median 2% above those of a method in VASP, whose static constant erred by about 25% against measured oxides. That one was 1.6 to 1.8 times too high for five of nine films with much La or Zr, and only 0.4 to 0.6 of the four highest measured constants, those of Nb₂O₅, SrTa₂O₆, LaLuO₃ and a bismuth borate.", "electronic_dielectric_constant": 4.8, "static_dielectric_constant": 22.1, "mean_born_charges_e": {"Hf": 4.89, "N": -3.0, "O": -2.51, "Si": 3.63}}, "notes_on_the_results": {"remarks": ["1 of the 6 melts showed Bragg peaks at first, and ended amorphous only when cooled again, faster."]}, "run_times": ["r²SCAN+rVV10 relaxation, perturbation theory with a field and Allen–Feldman sums in our DFT code (98 atoms): 830 s on 16 vCPUs (AMD EPYC)."]}